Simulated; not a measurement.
{"formula": "Ni6Pt2Sb", "space_group": "P-1", "property": "Mössbauer parameters", "of": {"nucleus": "121Sb"}, "method": {"name": "r²SCAN", "program": "dft", "known_error": "In our tests its isomer shifts missed 16 measured ones by 0.5 mm/s on average, and its quadrupole couplings missed 83 measured ones of various elements, three of them Sb's, by 10% in the median."}, "notes": ["The parameters are for atoms at rest. Velocities are for the γ ray of 37.13 keV. The coupling is eQVzz, for the ground level's tabulated quadrupole moment Q of −543 mb (Stone, IAEA, INDC(NDS)-0833, 2021).", "The hyperfine field rests on the calculated magnetic order, leaves out its orbital and dipolar parts, and isn't given as a value. At Sb in Pd₂MnSb it was 15% too large (Phys. Rev. C 13, OSTI 7362589).", "The isomer shift is against InSb, from the density at the nucleus by a straight line that is fitted to the measured shifts of 16 sites. In our tests that line put InSb itself at +0.47 mm/s, and not at zero. How well it ranks similar crystals hasn't been tested.", "Spin–orbit coupling is left out, which can move the gradients at and beside Pt and Sb. In our tests it moved some heavy elements' by next to nothing, and Bi's in Bi₂Se₃ by over half.", "The gradients are those of the magnetic state, whose order, uneven filling of the orbitals or slight distortion can give a site a gradient or an asymmetry that the structure's symmetry forbids.", "The remaining notes are on the crystal's structure and ground state.", "r²SCAN can give a metal moments that are too large, or that the real one lacks, and can choose the wrong order."], "structure": {"cell": {"a": 4.489, "b": 4.51, "c": 6.946, "alpha": 72.16, "beta": 71.28, "gamma": 60.2}, "sites": [["Ni", "2i", 0.0999, 0.7823, 0.6653], ["Ni", "2i", 0.3296, 0.3281, 0.0009], ["Ni", "2i", 0.4464, 0.1124, 0.6641], ["Pt", "2i", 0.2415, 0.544, 0.3357], ["Sb", "1a", 0, 0, 0]], "relaxed_in": "r²SCAN", "starting_structure": "a calculated one from the Alexandria database"}, "values": {"sites": {"Sb": {"isomer_shift_mm_per_s": 3.23, "quadrupole_coupling_mm_per_s": 3.17, "Vzz_1e21_V_per_m2": -7.23, "asymmetry": 0.77, "Vzz_axis": "towards a neighbouring Ni", "contact_hyperfine_field_T": null}}}, "ground_state": {"method": "r²SCAN", "program": "dft", "energy_above_hull_meV_per_atom": 70, "magnetic_order": "ferromagnetic"}, "notes_on_the_results": {"notes": ["At Sb the calculation gives a contact hyperfine field of +29.2 T, counted as positive along the crystal's net spin moment.", "By Löwdin's projections, Sb's valence shell holds 1.56 s and 3.63 p electrons, of which the p orbital along the axis of Vzz holds 1.24 electrons, and the two across it 1.19 each on average. These counts move charge from anions to cations, so they compare only between sites with like neighbours, and to about 0.03 electron. In our tests an imbalance of under 0.2 electron followed the gradient poorly. In a few test crystals an s electron was worth about −19 mm/s of shift, and a p electron +1."]}, "run_times": {"this_property": ["r²SCAN single point with electric field gradients, 2 runs (9 atoms, spin-polarised): 3.6 min (1,568 k-points) and 9.5 min (3,420 k-points) on 16 vCPUs (Intel Xeon).", "r²SCAN single point (9 atoms, 864 k-points, spin-polarised): 3.2 min on 16 vCPUs (Intel Xeon).", "Together these used 4.4 vCPU-hours."]}}